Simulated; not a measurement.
{"title": "Ligand exchange on a hydrogen-ended face, on Si(100)-(2×1), with one H on each dimer atom: Sb(NMe₂)₃ binds at Si–H and loses NMe₂ as HNMe₂", "sort": "ligand exchange on a hydrogen-ended face", "process": "Steps of this sort occur in a precursor's half-cycle of atomic layer deposition. These molecules and this surface are one of many combinations that were calculated for comparison, and need not be a working process.", "equation": "Si–H* + Sb(NMe₂)₃ → Si–Sb(NMe₂)₂* + HNMe₂", "notation": "A star marks what is bound to the surface. NMe₂ is dimethylamido.", "surface": "Si(100)-(2×1), with one H on each dimer atom", "molecules": ["Sb(NMe₂)₃, tris(dimethylamido)antimony", "HNMe₂, dimethylamine"], "series": [{"series": "on several surfaces: Sb(NMe₂)₃ binds at X–H and loses NMe₂ as HNMe₂", "what_changes": "the surface", "here": "Si(100)-(2×1), with one H on each dimer atom"}, {"series": "on Si(100)-(2×1), with one H on each dimer atom: M(NMe₂)₃ binds at Si–H and loses NMe₂ as HNMe₂", "what_changes": "the central atom M", "here": "Sb"}, {"series": "on Si(100)-(2×1), with one H on each dimer atom: SbL₃ binds at Si–H and loses L as HL", "what_changes": "the ligand L", "here": "NMe₂"}], "method": {"slab": "The slab was cut from the bulk crystal, with 7 atomic layers and an H-capped back. The lowest 2 layers and their H are held. The cell has r²SCAN+rVV10's own lattice constants. This is the flat monohydride, whereas a wafer that was last cleaned in HF is rougher and richer in H. For this record DFT relaxed all but the 32 held atoms of the slab's 80 (Si₅₆H₂₄), in a periodic cell of 10.87 by 10.87 Å at 90° (1.18 nm²) that is 30 Å high.", "dft": "Plane-wave PAW DFT in our DFT code, with a cutoff of 510 eV (around which the plane waves fade out), a 2×2 mesh of k-points shifted from Γ by 0.5 and 0.5 of a step, Gaussian smearing of 0.01 eV and a dipole correction. Each gas is one molecule in a box, at the same cutoff. Structures were converged on r²SCAN+rVV10's own forces, to 0.03 eV/Å unless a doubt says otherwise, by our optimiser, in which a learned potential only chooses the next point. Each energy is then a single point with a search for lower electronic states, magnetic ones included. The values in HSE06-D3(BJ), rev-vdW-DF2, RPBE and ωB97M-V are such single points on r²SCAN+rVV10's structures, and not those methods' own minima or saddles. RPBE has no dispersion term, so can put a state that dispersion binds, as it does a large adsorbed molecule, far too high.", "search": "Paths were searched with the potential PET-MAD (PET-MAD-S 1.6, learned from r²SCAN without spin), with D3(BJ) added. From 2 choices of reacting atoms it relaxed 214 poses with the bonds half made, tried to climb from 26 of them to saddles, and drove the bonds from 20 other starts, and found 42 paths, repeats included. A second learned potential made 150 further searches for saddles and relaxed 200 poses of the adsorbed gas. The path that is given began as the second potential's proposal. 5 of the lowest paths were then tried in DFT. The record gives one that runs downhill from the gas if there is one, and otherwise the lowest, preferring those without side reactions. Each saddle has a negative curvature in DFT, and was followed down on both sides. A lower path, or another reaction altogether, may exist. Any barrier between the gas and the path's start wasn't searched for in DFT.", "zero_point_terms": "They are harmonic, from the vibrations of 18 atoms at and around the reacting bonds, with all the others held. Each is for r²SCAN+rVV10's own states, and needn't suit a method whose value is between others. None is given for a value whose free molecule isn't wholly among those atoms.", "warnings": "The optimiser's points go through the program's interface for dynamics, which can warn of a trajectory's energy whenever the search jumps to an unrelated structure. A real change of electronic state at a given structure shows against its single point, and is then listed as a doubt."}, "known_errors": ["This sort of step hasn't been checked against measurements. Where 17 of our saddles' energies from the gas were set against experiments, mostly for small molecules on silicon and metals, r²SCAN+rVV10 was off by 0.38 eV on average (70% of their mean size), and too low in 16. On the same structures the error was 0.30 eV (55%) in rev-vdW-DF2, 0.28 eV (51%) in RPBE.", "In 97 random steps of this kind, searched with one potential, a second search with twice the tries found a path more than 0.1 eV lower, or one with no barrier, in 16, where barriers averaged 0.9 eV. Three slower ones hadn't ended, and neither search can find a mechanism that wasn't among its routes.", "On our structures, mostly of non-metals, VASP's single points repeated 133 of r²SCAN+rVV10's barriers to 0.008 eV on average (1% of their mean size), and 159 reaction energies to 0.012 eV (1%). A finer k-mesh moved such values by under 0.01 eV on average (under 1%), and by 0.17 eV at most.", "Energies are electronic ones, extrapolated to no smearing, with no zero-point, thermal or entropy terms and no spin–orbit coupling. They hold for this slab and coverage, and the slab's size wasn't varied for this case."], "doubts": ["Some of these results are doubtful; see the notes after them."], "reacting_bonds": {"site_and_mechanism": "at a SiH bonded to three Si, with that group's own hydrogen", "bonds_to_form": ["H79–N83", "Sb81–Si55"], "bonds_to_break": ["Si55–H79"], "bonds_free_to_break_or_stay": ["Sb81–N83"]}, "outcome": "One saddle was found on the path.", "values": [{"quantity": "barrier", "definition": "The energy of the saddle less that of the path's start.", "eV": {"r²SCAN+rVV10": 0.5, "HSE06-D3(BJ)": 0.54, "rev-vdW-DF2": 0.45, "RPBE": 0.56, "ωB97M-V": 0.77}, "agreement": "The slab's 4 methods with dispersion span 0.32 eV, or 64% of r²SCAN+rVV10's value.", "zero_point_term_to_add_eV": {"r²SCAN+rVV10": -0.04}}, {"quantity": "saddle's energy from the gas", "definition": "The energy of the saddle less that of the reactants apart. It's negative where the saddle lies below the gas's level.", "eV": {"r²SCAN+rVV10": -0.11, "HSE06-D3(BJ)": -0.3, "rev-vdW-DF2": -0.13, "RPBE": 1.16, "ωB97M-V": -0.01}, "agreement": "The slab's 4 methods with dispersion agree on the sign, and span 0.29 eV, or 264% of r²SCAN+rVV10's value. RPBE, without dispersion, has the opposite sign to r²SCAN+rVV10."}, {"quantity": "reverse barrier", "definition": "The energy of the saddle less that of the path's end.", "eV": {"r²SCAN+rVV10": 0.45, "HSE06-D3(BJ)": 0.52, "rev-vdW-DF2": 0.45, "RPBE": 0.44, "ωB97M-V": 0.49}, "agreement": "The slab's 4 methods with dispersion span 0.07 eV, or 16% of r²SCAN+rVV10's value.", "zero_point_term_to_add_eV": {"r²SCAN+rVV10": -0.19}}, {"quantity": "largest rise", "definition": "Each method's own largest rise from one state to a later one, between the reactants and the products, among the states that it calculated. In r²SCAN+rVV10 it's from the path's start to the saddle.", "eV": {"r²SCAN+rVV10": 0.5, "HSE06-D3(BJ)": 0.54, "rev-vdW-DF2": 0.45, "RPBE": 1.16, "ωB97M-V": 0.77}, "agreement": "The slab's 4 methods with dispersion span 0.32 eV, or 64% of r²SCAN+rVV10's value.", "zero_point_term_to_add_eV": {"r²SCAN+rVV10": -0.04}}, {"quantity": "adsorption energy", "definition": "The energy of the path's start less that of the reactants apart. It's negative where the gas binds, before it reacts. Only places near the reacting sites were searched.", "eV": {"r²SCAN+rVV10": -0.61, "HSE06-D3(BJ)": -0.83, "rev-vdW-DF2": -0.57, "RPBE": 0.6, "ωB97M-V": -0.79}, "agreement": "The slab's 4 methods with dispersion agree on the sign, and span 0.26 eV, or 43% of r²SCAN+rVV10's value. RPBE, without dispersion, has the opposite sign to r²SCAN+rVV10."}, {"quantity": "reaction energy", "definition": "The energy of the products apart less that of the reactants apart. It's negative where the step releases energy. The surface after was relaxed from this path's end, and may not be in its lowest form.", "eV": {"r²SCAN+rVV10": -0.67, "HSE06-D3(BJ)": -1.03, "rev-vdW-DF2": -0.69, "RPBE": -0.19, "ωB97M-V": -0.76}, "agreement": "The slab's 4 methods with dispersion agree on the sign, and span 0.36 eV, or 54% of r²SCAN+rVV10's value. RPBE, without dispersion, has the same sign as r²SCAN+rVV10."}, {"quantity": "reaction energy before anything leaves", "definition": "The energy of the path's end less that of the reactants apart.", "eV": {"r²SCAN+rVV10": -0.56, "HSE06-D3(BJ)": -0.82, "rev-vdW-DF2": -0.58, "RPBE": 0.72, "ωB97M-V": -0.51}, "agreement": "The slab's 4 methods with dispersion agree on the sign, and span 0.31 eV, or 55% of r²SCAN+rVV10's value. RPBE, without dispersion, has the opposite sign to r²SCAN+rVV10."}, {"quantity": "desorption energy of what leaves", "definition": "The energy of the products apart less that of the path's end. It includes the surface's relaxation afterwards, and no barrier to it was searched for.", "eV": {"r²SCAN+rVV10": -0.11, "HSE06-D3(BJ)": -0.21, "rev-vdW-DF2": -0.11, "RPBE": -0.91, "ωB97M-V": -0.26}, "agreement": "The slab's 4 methods with dispersion agree on the sign, and span 0.15 eV, or 136% of r²SCAN+rVV10's value. RPBE, without dispersion, has the same sign as r²SCAN+rVV10.", "zero_point_term_to_add_eV": {"r²SCAN+rVV10": -0.07}}], "rate_constants": {"about": "log₁₀ of rates in s⁻¹ over one saddle at one site, by harmonic transition-state theory. Each takes its method's energies, and r²SCAN+rVV10's quantum vibrations of the atoms that the zero-point terms cover, with those under 50 cm⁻¹ raised to that. The spread is that of the methods with dispersion. It isn't the whole error, since tunnelling, other paths, anharmonic motion and the other atoms' entropy are left out. None is given where a barrier is too low for the theory, or from a molecule that the method binds by under 3kT. They haven't been checked against measurements, and aren't rates of growth or etching.", "tables": [{"of": "From the path's start over the saddle. The molecule can desorb instead, so this doesn't rank gases by how readily they react.", "rates": [{"celsius": 100, "log10_per_second": {"r²SCAN+rVV10": 6.1, "HSE06-D3(BJ)": 5.7, "rev-vdW-DF2": 6.9, "RPBE": null, "ωB97M-V": 2.5}, "spread_in_decades": 4.4}, {"celsius": 200, "log10_per_second": {"r²SCAN+rVV10": 7.5, "HSE06-D3(BJ)": 7.1, "rev-vdW-DF2": 8.1, "RPBE": null, "ωB97M-V": 4.6}, "spread_in_decades": 3.5}, {"celsius": 300, "log10_per_second": {"r²SCAN+rVV10": 8.3, "HSE06-D3(BJ)": 8.1, "rev-vdW-DF2": 8.9, "RPBE": null, "ωB97M-V": 6.0}, "spread_in_decades": 2.9}, {"celsius": 400, "log10_per_second": {"r²SCAN+rVV10": 9.0, "HSE06-D3(BJ)": 8.7, "rev-vdW-DF2": 9.4, "RPBE": null, "ωB97M-V": 7.0}, "spread_in_decades": 2.4}]}]}, "notes": ["A separate search over sites and conformers found no product of this equation alone that lies more than 0.05 eV below this path's.", "HSE06-D3(BJ)'s values are less sure, since the program warned of the saddle and the path's end (dispersion reference change)."], "states": {"about": "All of these are r²SCAN+rVV10's, unless a key names another method. An atom's number is its place in the cell, and a bonded neighbour is any atom within about 1.3 times the sum of the covalent radii, which at a saddle can be a mere contact. Energies count from the surface before the step, with any arriving gas far away. An imaginary wavenumber is from DFT's curvature along a direction that the optimiser's model gave, so its size is a lower limit. Stiff vibrations are the harmonic ones above 1300 cm⁻¹, of the atoms around the reacting bonds alone. Bader's charges are left out where their basins were doubtful, and on a slab with covalent bonds between like atoms, where their signs can mislead. Löwdin's are on another scale, and are too positive by the electrons that their orbitals miss, as their mean shows. A slab's gap and edges are those of the whole thin slab at its k-points, surface states and underside included, so they aren't the material's own. Those points omit Γ, so they can overstate even the slab's gap, and serve only to compare states. Where a molecule has no bound empty level, its LUMO is a state of its box. The dipole is the whole cell's, and is positive where its positive end is on top.", "in_order": [{"state": "the surface before the step", "is": "a minimum", "lengths_Å": {"Si55–H79": 1.49}, "stiff_vibrations_per_cm": [2154, 2161], "bonded_neighbours_Å": {"Si55": "H79 1.49, Si42 2.36, Si47 2.36, Si54 2.41", "H79": "Si55 1.49"}, "loewdin_charges_e": {"Si55": 0.15, "H79": -0.04, "mean of all atoms": 0.04}, "gap_eV": {"r²SCAN+rVV10": 1.69, "HSE06-D3(BJ)": 2.12}, "band_edges_from_the_vacuum_eV": {"r²SCAN+rVV10": {"highest_filled": -5.24, "lowest_empty": -3.56}, "HSE06-D3(BJ)": {"highest_filled": -5.49, "lowest_empty": -3.37}}, "dipole_e_Å": 0.04}, {"state": "the arriving gas", "is": "a molecule of SbC₆H₁₈N₃", "lengths_Å": {"Sb81–N83": 2.03}, "bonded_neighbours_Å": {"Sb81": "N92 2.03, N83 2.03, N101 2.05", "N83": "C82 1.45, C84 1.45, Sb81 2.03"}, "loewdin_charges_e": {"Sb81": 1.08, "N83": -0.46, "mean of all atoms": 0.04}, "homo_lumo_gap_eV": {"r²SCAN+rVV10": 3.8, "HSE06-D3(BJ)": 4.56}}, {"state": "the path's start", "is": "a minimum", "energy_eV": -0.61, "lengths_Å": {"H79–N83": 2.66, "Sb81–Si55": 4.21, "Si55–H79": 1.49, "Sb81–N83": 2.04}, "bonded_neighbours_Å": {"Si55": "H79 1.49, Si42 2.36, Si47 2.36, Si54 2.40", "H79": "Si55 1.49", "Sb81": "N83 2.04, N92 2.04, N101 2.05", "N83": "C84 1.44, C82 1.45, Sb81 2.04"}, "loewdin_charges_e": {"Si55": 0.14, "H79": -0.06, "Sb81": 1.08, "N83": -0.45, "mean of all atoms": 0.04}, "gap_eV": {"r²SCAN+rVV10": 1.24, "HSE06-D3(BJ)": 2.02}, "dipole_e_Å": 0.1}, {"state": "the saddle", "is": "a saddle", "energy_eV": -0.11, "lengths_Å": {"H79–N83": 1.39, "Sb81–Si55": 3.84, "Si55–H79": 1.77, "Sb81–N83": 2.16}, "angles_deg": {"Si55–H79–N83": 165, "Sb81–N83–H79": 94, "H79–Si55–Sb81": 37, "N83–Sb81–Si55": 55}, "imaginary_wavenumber_per_cm": 1009, "bonded_neighbours_Å": {"Si55": "H79 1.77, Si47 2.36, Si42 2.38, Si54 2.41", "H79": "Si55 1.77", "Sb81": "N92 2.01, N101 2.04, N83 2.16", "N83": "C82 1.46, C84 1.46, Sb81 2.16"}, "loewdin_charges_e": {"Si55": -0.15, "H79": 0.1, "Sb81": 1.12, "N83": -0.35, "mean of all atoms": 0.04}, "gap_eV": {"r²SCAN+rVV10": 1.57, "HSE06-D3(BJ)": 2.05}, "dipole_e_Å": 0.71}, {"state": "the path's end", "is": "a minimum", "energy_eV": -0.56, "lengths_Å": {"H79–N83": 1.02, "Sb81–Si55": 3.04, "Si55–H79": 2.64, "Sb81–N83": 2.38}, "bonded_neighbours_Å": {"Si55": "Si42 2.37, Si47 2.38, Si54 2.42, Sb81 3.04", "H79": "N83 1.02", "Sb81": "N101 2.04, N92 2.07, N83 2.38, Si55 3.04", "N83": "H79 1.02, C82 1.47, C84 1.47, Sb81 2.38"}, "loewdin_charges_e": {"Si55": -0.27, "H79": 0.31, "Sb81": 1.0, "N83": -0.3, "mean of all atoms": 0.04}, "gap_eV": {"r²SCAN+rVV10": 1.49, "HSE06-D3(BJ)": 1.89}, "dipole_e_Å": 0.75}, {"state": "the surface after the step", "is": "a minimum", "lengths_Å": {"Sb81–Si55": 2.61}, "stiff_vibrations_per_cm": [2150], "bonded_neighbours_Å": {"Si55": "Si42 2.36, Si47 2.37, Si54 2.42, Sb81 2.61", "Sb81": "N101 2.04, N92 2.05, Si55 2.61"}, "loewdin_charges_e": {"Si55": -0.05, "Sb81": 0.8, "mean of all atoms": 0.04}, "gap_eV": {"r²SCAN+rVV10": 1.68, "HSE06-D3(BJ)": 2.11}, "band_edges_from_the_vacuum_eV": {"r²SCAN+rVV10": {"highest_filled": -4.93, "lowest_empty": -3.24}, "HSE06-D3(BJ)": {"highest_filled": -5.21, "lowest_empty": -3.1}}, "dipole_e_Å": 0.25}, {"state": "the leaving gas", "is": "a molecule of C₂H₇N", "lengths_Å": {"H79–N83": 1.01}, "bonded_neighbours_Å": {"H79": "N83 1.01", "N83": "H79 1.01, C84 1.45, C82 1.45"}, "loewdin_charges_e": {"H79": 0.31, "N83": -0.41, "mean of all atoms": 0.04}, "homo_lumo_gap_eV": {"r²SCAN+rVV10": 5.15, "HSE06-D3(BJ)": 5.6}}]}, "structures": {"about": "Positions in Å of the reacting groups and the atoms that hold them, with the vacuum along +z. The slab is periodic in its plane, so two bonded atoms may be printed a cell apart. The minima and saddles are r²SCAN+rVV10's.", "the path's start": "Si42 6.88 9.44 13.73; Si47 9.59 12.15 13.74; Si54 10.38 8.64 14.93; Si55 8.68 10.34 14.94; H79 8.34 10.68 16.36; Sb81 5.56 11.20 17.63; C82 7.58 12.25 19.70; N83 7.25 12.14 18.29; C84 7.86 13.16 17.49; H85 7.26 13.22 20.12; H86 7.10 11.45 20.26; H87 8.66 12.17 19.84; H88 7.60 13.04 16.43; H89 8.96 13.11 17.56; H90 7.56 14.18 17.78; C91 3.22 12.96 18.33; N92 4.05 11.88 18.82; C93 4.13 11.87 20.27; H94 3.58 13.95 18.66; H95 2.19 12.85 18.69; H96 3.19 12.96 17.24; H97 3.14 11.70 20.70; H98 4.80 11.07 20.60; H99 4.51 12.83 20.67; C100 4.79 8.73 19.16; N101 5.89 9.64 18.91; C102 7.16 8.95 18.84; H103 3.84 9.26 19.14; H104 4.90 8.27 20.15; H105 4.74 7.90 18.43; H106 7.97 9.65 18.62; H107 7.18 8.15 18.08; H108 7.38 8.47 19.80", "the saddle": "Si42 6.92 9.47 13.76; Si47 9.57 12.11 13.73; Si54 10.35 8.68 14.95; Si55 8.67 10.40 15.08; H79 8.28 11.05 16.69; Sb81 5.78 10.96 17.56; C82 8.54 11.63 18.99; N83 7.77 11.78 17.76; C84 7.86 13.14 17.24; H85 8.35 12.47 19.68; H86 8.28 10.71 19.50; H87 9.61 11.62 18.75; H88 7.50 13.16 16.21; H89 8.90 13.47 17.24; H90 7.26 13.84 17.83; C91 3.75 12.84 18.73; N92 4.82 11.92 19.04; C93 5.30 12.00 20.40; H94 4.05 13.89 18.87; H95 2.88 12.66 19.38; H96 3.42 12.73 17.70; H97 4.48 11.81 21.11; H98 6.08 11.26 20.57; H99 5.70 13.00 20.63; C100 5.25 8.70 19.44; N101 6.33 9.43 18.80; C102 7.42 8.54 18.42; H103 4.43 9.37 19.68; H104 5.62 8.26 20.38; H105 4.87 7.87 18.82; H106 8.17 9.07 17.82; H107 7.08 7.68 17.83; H108 7.92 8.16 19.32", "the path's end": "Si42 6.92 9.46 13.73; Si47 9.55 12.10 13.76; Si54 10.34 8.70 14.93; Si55 8.61 10.38 15.11; H79 9.09 11.96 17.17; Sb81 6.57 10.99 17.29; C82 8.97 12.29 19.20; N83 8.43 12.36 17.84; C84 8.14 13.74 17.42; H85 8.28 12.79 19.88; H86 9.07 11.25 19.50; H87 9.94 12.79 19.24; H88 7.89 13.75 16.36; H89 9.00 14.39 17.59; H90 7.28 14.11 17.99; C91 4.31 12.45 18.68; N92 5.57 11.79 18.92; C93 5.88 11.67 20.33; H94 4.33 13.50 19.02; H95 3.49 11.95 19.21; H96 4.07 12.45 17.62; H97 5.07 11.15 20.87; H98 6.79 11.09 20.47; H99 6.00 12.65 20.81; C100 6.28 8.68 19.17; N101 7.28 9.51 18.51; C102 8.48 8.75 18.24; H103 5.34 9.23 19.28; H104 6.62 8.40 20.17; H105 6.07 7.75 18.61; H106 9.26 9.39 17.83; H107 8.33 7.92 17.53; H108 8.85 8.31 19.18"}, "notes_on_the_results": {"doubts": ["The products apart lie below the path's end, so the surface or the molecule has rearranged, and the desorption energy is no plain binding energy."]}, "run_times": ["search for the step's paths with the learned potential PET-MAD and D3(BJ) (108 atoms): 1,999 s on 16 vCPUs (AMD EPYC).", "first guesses at the step's saddles with the learned potential PET-MAD and D3(BJ) (108 atoms): 205 s on 16 vCPUs (Intel Xeon).", "searches for saddles and their ends with a learned potential, and not DFT, 3 runs (108 atoms): 16 to 119 s each on one shared H100.", "turning groups about their bonds, with no energies: 3 s on 4 vCPUs (AMD EPYC).", "relaxations with a learned potential, and not DFT, 2 runs (98 to 108 atoms): 29 to 45 s each on one shared H100.", "checks of the proposed structures with the learned potential PET-MAD and D3(BJ), 2 runs (108 atoms): 74 to 208 s each on 8 vCPUs (Intel Xeon).", "r²SCAN+rVV10 relaxation in our DFT code, with the learned potential PET-MAD choosing the steps, 10 runs (80 to 108 atoms): 33 to 217 s each on 16 vCPUs (AMD EPYC, Intel Xeon).", "r²SCAN+rVV10 single point in our DFT code, with a search for lower electronic states, 13 runs (80 to 108 atoms): 61 to 260 s each on 16 vCPUs (AMD EPYC, AMD EPYC 9755, Intel Xeon).", "r²SCAN+rVV10 relaxation of a molecule in our DFT code, with the learned potential PET-MAD choosing the steps (28 atoms): 37 s on 16 vCPUs (AMD EPYC).", "r²SCAN+rVV10 single point of a molecule in our DFT code, with a search for lower electronic states (28 atoms): 56 s on 16 vCPUs (AMD EPYC 9755).", "r²SCAN+rVV10 search for saddles and their ends in our DFT code, with the learned potential PET-MAD choosing the steps (108 atoms): 1,327 s on 16 vCPUs (AMD EPYC).", "search for the lowest product with the learned potential PET-MAD and D3(BJ) (108 atoms): 373 s on 16 vCPUs (Intel Xeon).", "r²SCAN+rVV10 relaxation of a molecule in our DFT code, with the learned potential PET-MAD choosing the steps, 2 runs (10 atoms): 21 to 73 s each on 8 vCPUs (AMD EPYC, Intel Xeon).", "r²SCAN+rVV10 single point of a molecule in our DFT code, with a search for lower electronic states, 2 runs (10 atoms): 21 to 66 s each on 8 vCPUs (AMD EPYC, Intel Xeon).", "rev-vdW-DF2 single point of a molecule in our DFT code, with a search for lower electronic states (28 atoms): 46 s on 16 vCPUs (Intel Xeon).", "RPBE single point of a molecule in our DFT code, with a search for lower electronic states (28 atoms): 16 s on 16 vCPUs (Intel Xeon).", "HSE06-D3(BJ) single point of a molecule in our DFT code, with a search for lower electronic states (28 atoms): 11 s on one H100.", "ωB97M-V single point of a molecule in our DFT code, with a search for lower electronic states (28 atoms): 144 s on 16 vCPUs (AMD EPYC 9755).", "rev-vdW-DF2 single point of a molecule in our DFT code, with a search for lower electronic states (10 atoms): 32 s on 8 vCPUs (AMD EPYC 9755).", "RPBE single point of a molecule in our DFT code, with a search for lower electronic states (10 atoms): 9 s on 8 vCPUs (AMD EPYC 9755).", "HSE06-D3(BJ) single point of a molecule in our DFT code, with a search for lower electronic states (10 atoms): 39 s on 8 vCPUs (AMD EPYC 9755).", "ωB97M-V single point of a molecule in our DFT code, with a search for lower electronic states (10 atoms): 142 s on 8 vCPUs (Intel Xeon).", "rev-vdW-DF2 single point in our DFT code, with a search for lower electronic states (80 atoms): 32 s on 16 vCPUs (AMD EPYC).", "RPBE single point in our DFT code, with a search for lower electronic states (80 atoms): 24 s on 16 vCPUs (AMD EPYC).", "HSE06-D3(BJ) single point in our DFT code, with a search for lower electronic states (80 atoms): 20 s on one H200.", "ωB97M-V single point in our DFT code, with a search for lower electronic states (80 atoms): 43 s on one H200.", "rev-vdW-DF2 single points on 4 structures in our DFT code, with a search for lower electronic states (108 atoms): 309 s on 16 vCPUs (AMD EPYC).", "RPBE single points on 4 structures in our DFT code, with a search for lower electronic states (108 atoms): 499 s on 16 vCPUs (Intel Xeon).", "HSE06-D3(BJ) single points on 4 structures in our DFT code, with a search for lower electronic states (108 atoms): 1,582 s on 16 vCPUs (AMD EPYC).", "ωB97M-V single points on 4 structures in our DFT code, with a search for lower electronic states (108 atoms): 165 s on one H100.", "r²SCAN+rVV10 force constants by finite differences in our DFT code, 6 runs (28 to 108 atoms): 232 to 2,055 s each on 16 vCPUs (AMD EPYC, Intel Xeon).", "r²SCAN+rVV10 force constants by finite differences in our DFT code (10 atoms): 421 s on 8 vCPUs (Intel Xeon)."]}